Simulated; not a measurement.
{"formula": "C4H6O4Zn", "space_group": "P2_1/c", "property": "refractive index and optical absorption", "method": {"name": "r²SCAN+rVV10 by independent particles, moved to HSE06's gap, without excitons, local fields, phonons or spin–orbit coupling", "program": "dft", "known_error": "In our tests on 54 crystals with direct gaps over 1.2 eV, it missed the refractive index measured below the gap by 3% on average, while Abbe numbers were about a quarter too high, and absorption near the edge was often only half the measured."}, "notes": ["Local fields would lower the index and the absorption most for light polarised perpendicular to its layers. In our tests on four layered semiconductors, that index less the one within the layers was 0.2 to 0.6 too high, so a large birefringence may be half the real one, and a small one many times too small or of the wrong sign.", "The onsets share the error of HSE06's gap. In our tests on 19 crystals other than halides to which it gave over 6 eV, HSE06 missed the measured gap, mostly an edge of absorption, by 0.65 eV on average, and was usually too narrow.", "Coordinates of k are in the reciprocal axes of the conventional cell.", "The remaining notes are on the crystal's structure and ground state.", "The gap in r²SCAN+rVV10 is typically 20 to 30% too narrow, by our tests."], "values": {"refractive_index_at_long_wavelengths": 1.55, "electronic_permittivity": 2.42, "refractive_index_at_589_nm": 1.57, "refractive_index_at_589_nm_by_polarisation": {"at 45° from c": 1.51, "along b": 1.58, "at 32° from a": 1.62}, "birefringence_at_long_wavelengths": 0.103, "birefringence_at_589_nm": 0.109, "abbe_number": 61, "onset_of_direct_absorption_at_1_per_μm_eV": 7.09, "onset_above_band_gap_eV": 0.17, "onset_of_direct_absorption_at_10_per_μm_eV": 7.32, "direct_absorption_at_589_nm_per_μm": 0, "efficiency_of_an_ideal_solar_cell_0.5_μm_thick_by_direct_absorption_percent": 0.0}, "structure": {"cell": {"a": 14.358, "b": 4.753, "c": 8.945, "beta": 102.69}, "sites": [["Zn", "4e", 0.2499, 0.1752, 0.319], ["H", "4e", 0.0141, 0.6638, 0.8467], ["H", "4e", 0.0608, 0.6618, 0.5207], ["H", "4e", 0.1068, 0.5016, 0.9837], ["H", "4e", 0.3797, 0.8066, 0.6548], ["H", "4e", 0.4271, -0.0541, 0.2943], ["H", "4e", 0.4842, 0.6191, 0.6378], ["C", "4e", 0.0794, 0.7015, 0.9338], ["C", "4e", 0.1501, 0.6509, 0.3606], ["C", "4e", 0.3525, 0.106, 0.0758], ["C", "4e", 0.4164, 0.6034, 0.6727], ["O", "4e", 0.1358, 0.1079, 0.829], ["O", "4e", 0.2218, 0.7232, 0.8317], ["O", "4e", 0.2799, 0.2055, 0.1167], ["O", "4e", 0.3688, 0.1743, 0.9472]], "relaxed_in": "r²SCAN+rVV10", "starting_structure": "a measured one from the Crystallography Open Database"}, "ground_state": {"method": "r²SCAN+rVV10", "program": "dft", "energy_above_hull_meV_per_atom": 104, "magnetic_order": "none"}, "notes_on_the_results": {"notes": ["Every transition is moved up by 1.45 eV, which makes the least direct gap 6.97 eV, as in HSE06. The band gap in HSE06 is 6.92 eV, and without phonons nothing is absorbed between the two.", "The transition across r²SCAN+rVV10's least direct gap, at a point near k = (0.43, 0, 0.11), is forbidden or nearly so: its Kane energy 2|p|²/m is under 0.01 eV. The first transition at that point whose mean Kane energy is 1 eV or more lies 0.66 eV higher.", "The polarisations' onsets lie close together: their spread, from where one reaches 1 per μm to where all do, is 0.07 eV.", "Up to 14 eV, the mean ε₂, smoothed, has peaks of 2.2 at 8.4 eV and 2.7 at 10.1 eV.", "The remaining notes are on the crystal's structure and ground state.", "Its volume ends 10% smaller than in the measured structure from which it began. The calculation leaves out thermal and zero-point expansion."]}, "run_times": {"this_property": ["HSE06 single point with band energies (60 atoms, 12 k-points, bands at 8 k-points): 90 s on 16 vCPUs (AMD EPYC).", "r²SCAN+rVV10 single point with independent-particle optics, 2 runs (60 atoms, 30 k-points): 32 s (1 k-point for the optics, 105 empty bands) and 9.8 min (153 empty bands) on 16 vCPUs (AMD EPYC).", "Together these used 3.2 vCPU-hours."]}}